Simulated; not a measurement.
{"formula": "VRh2Ir", "space_group": "Cmcm", "property": "plasma frequency and Fermi velocity", "method": {"name": "r²SCAN", "program": "The DFT code and BoltzTraP2 26.3.1", "known_error": "In our tests on 28 metals, its plasma frequencies missed the measured ones by 13% in the median and were mostly too high, most of all in the magnets Fe and FeSn, at 1.7 and 2.6 times the measured."}, "notes": ["BoltzTraP2 interpolated the bands from 2130 irreducible k-points. The sums over the Fermi surface are at 300 K, without spin–orbit coupling. The plasma frequency is Drude's, unscreened. All electrons are taken to have one mean free path λ, which isn't calculated. Correlations that make electrons heavier are left out."], "structure": {"cell": {"a": 5.372, "b": 9.376, "c": 4.298}, "sites": [["V", "4c", 0, 0.169, 0.25], ["Rh", "8g", 0.2491, 0.9169, 0.25], ["Ir", "4c", 0, 0.6678, 0.25]], "relaxed_in": "r²SCAN", "starting_structure": "a calculated one from the Open Quantum Materials Database"}, "values": {"plasma_frequency_eV": 4.98, "rms_fermi_velocity_1e5_m_per_s": 5.2, "resistivity_times_mean_free_path_1e-16_ohm_m2": 10.7, "lowest_plasma_frequency_eV": 4.81, "highest_plasma_frequency_eV": 5.29, "resistivity_times_mean_free_path_along_best_axis_1e-16_ohm_m2": 9.13, "resistivity_times_mean_free_path_along_worst_axis_1e-16_ohm_m2": 11.9}, "ground_state": {"method": "r²SCAN", "program": "dft", "energy_above_hull_meV_per_atom": 0, "magnetic_order": "none"}, "notes_on_the_results": {"notes": ["The plasma frequency is 5.29 eV along c, 4.84 along a and 4.81 along b, with a root mean square of 4.98. On their own k-mesh, these sums have 0.48 states per eV and atom at the Fermi level.", "The resistivity times λ is 9.13 × 10⁻¹⁶ Ω m² along c, 11.6 along a and 11.9 along b, with a harmonic mean of 10.7."]}, "run_times": {"this_property": ["r²SCAN single point with band energies (8 atoms, 420 k-points, bands at 125 k-points): 32 s on 4 vCPUs (Intel Xeon).", "r²SCAN single point with band energies, 7 runs (8 atoms, 420 k-points): from 14 s (bands at 320 k-points) to 36 s (bands at 1,065 k-points) on 16 vCPUs (Intel Xeon), summing to 2.7 min.", "BoltzTraP2, band interpolation and Boltzmann transport, 4 runs (8 atoms, 9 bands): from 9 s (125 irreducible k-points) to 32 s (2,130 irreducible k-points) on 4 vCPUs (AMD EPYC), summing to 64 s.", "Together these used 49 vCPU-minutes."]}}